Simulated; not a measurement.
{"formula": "SbAsO3", "space_group": "P2_1/c", "property": "quasiparticle band gap", "method": {"name": "G₀W₀ from r²SCAN, without phonons or spin–orbit coupling, but for the values that name the coupling", "program": "dft", "known_error": "In our tests on 25 oxides such as SnO₂, CaO and LaAlO₃, G₀W₀ from r²SCAN missed 12 measured band gaps by 0.4 eV on average, either way, and lay 0.3 above 13 edges of absorption."}, "notes": ["For the gap with spin–orbit coupling, each band edge is moved as the coupling moves it in r²SCAN.", "Excitons absorb light below this gap: by some tens of meV in a covalent semiconductor, by up to several tenths of an eV in an oxide, and by 1 to 4 eV where molecular ions or separate groups, such as NO₂⁻ or VO₄³⁻, hold them.", "The DFT code gives the quasiparticle levels, and our own scripts extrapolate them in plane waves and k-points and interpolate them onto a denser mesh of k-points.", "Coordinates of k are in the reciprocal axes of the conventional cell."], "structure": {"cell": {"a": 4.553, "b": 13, "c": 6.735, "beta": 127.26}, "sites": [["Sb", "4e", 0.1846, 0.1444, 0.1772], ["As", "4e", 0.2801, 0.094, 0.7442], ["O", "4e", 0.0162, 0.5935, 0.6658], ["O", "4e", 0.1369, 0.2102, 0.5687], ["O", "4e", 0.3452, 0.6396, 0.4526]], "relaxed_in": "r²SCAN+rVV10", "starting_structure": "a measured one from the Crystallography Open Database"}, "values": {"band_gap_eV": 5.29, "gap_type": "indirect", "valence_top_at": "near k = (0.34, 0, 0.19)", "conduction_bottom_at": "near k = (0.47, 0, −0.67)", "least_direct_gap_eV": 5.4, "least_direct_gap_at": "near k = (0.41, 0, −0.68)", "numerical_error_eV": 0.08, "quasiparticle_weight_at_valence_top": 0.78, "quasiparticle_weight_at_conduction_bottom": 0.82, "gap_between_the_same_states_in_r²SCAN_eV": 3.82, "gap_between_the_same_states_with_bare_exchange_eV": 11.0, "band_gap_with_spin_orbit_eV": 5.26, "least_direct_gap_with_spin_orbit_eV": 5.36}, "ground_state": {"method": "r²SCAN+rVV10", "program": "dft", "energy_above_hull_meV_per_atom": 0, "band_gap_eV": 3.78, "band_gap_with_spin_orbit_eV": 3.75, "magnetic_order": "none"}, "notes_on_the_results": {"notes": ["G₀W₀ starts from r²SCAN without rVV10, whose gap on this structure is 3.82 eV.", "On 18 k-points, with the screening and the empty bands cut off at 100 eV, G₀W₀'s gap is an unconverged 4.95 eV. Extrapolating the mesh, from 12 and 18 points, changes that by −0.01 eV. Extrapolating the basis, by runs with harder PAW files and cutoffs of up to 260 eV on a coarser mesh, and by a remainder that is fitted to higher cutoffs in small cells, changes it by +0.34 eV. An edge lies between the mesh's points, where the correction is interpolated. The numerical error is about ±0.08 eV, mostly from the basis."]}, "run_times": {"this_property": ["G₀W₀@r²SCAN quasiparticle energies with their ground state, 3 runs (20 atoms): from 26 s (12 k-points, 816 bands, 100 eV screening cutoff) to 40 s (4 k-points, 1,635 bands, 165 eV screening cutoff) on 16 vCPUs (AMD EPYC), summing to 1.7 min.", "G₀W₀@r²SCAN quasiparticle energies with their ground state, 2 runs (20 atoms, 4 k-points): 43 s (816 bands, 100 eV screening cutoff) and 68 s (883 bands, 105 eV screening cutoff) on 4 vCPUs (AMD EPYC).", "G₀W₀@r²SCAN quasiparticle energies with their ground state (20 atoms, 4 k-points, 3,128 bands, 260 eV screening cutoff): 46 s on 60 vCPUs (AMD EPYC).", "r²SCAN+rVV10 single point with band energies (20 atoms, 30 k-points, bands at 12 k-points): 6 s on 16 vCPUs (AMD EPYC).", "r²SCAN+rVV10 single point with band energies (20 atoms, 30 k-points, bands at 5 k-points): 14 s on 4 vCPUs (AMD EPYC).", "r²SCAN single point (20 atoms, 30 k-points): 13 s on 4 vCPUs (AMD EPYC).", "r²SCAN single point (20 atoms, 112 k-points): 9 s on 16 vCPUs (AMD EPYC).", "r²SCAN single point with band energies, 2 runs (20 atoms, 30 k-points): 9 s (bands at 48 k-points) and 10 s (bands at 83 k-points) on 16 vCPUs (AMD EPYC).", "r²SCAN single point with band energies (20 atoms, 30 k-points, bands at 20 k-points): 17 s on 4 vCPUs (AMD EPYC).", "r²SCAN+SOC single point with band energies (20 atoms, 30 k-points, with a search for the band edges over many further k-points): 22 s on 16 vCPUs (AMD EPYC).", "r²SCAN single point with band energies (20 atoms, 30 k-points, bands at 5 k-points): 16 s on 4 vCPUs (AMD EPYC).", "Together these used 99 vCPU-minutes."]}}